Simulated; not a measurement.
{"formula": "Sc3Ni2Ga7", "space_group": "Cmmm", "property": "Bader charges", "method": {"name": "r²SCAN, with Bader's analysis of the density", "program": "our DFT code", "known_error": "In our tests on over 100 crystals, our DFT code's and VASP's mean charges of an element differed by 0.01 e in the median, and by about 0.3 e at most, in perchlorates, where our DFT code's match a calculation with all the electrons."}, "notes": ["Sites are numbered by element in the order of the structure's list, and are given only where an element's atoms differ by 0.05 e or more.", "A Bader charge is not an oxidation state: in a salt it's usually smaller, and in an alloy it also counts how the atoms share the space.", "Our own script averages the atoms' charges, and gives any maximum of the density on a bond between two like atoms of a non-metal or metalloid to those atoms.", "Electrons between the atoms, as in an electride, count as an atom's unless the density has a maximum there."], "values": {"mean_charges_e": {"Sc": 1.54, "Ni": -0.88, "Ga": -0.41}, "charges_of_unlike_sites_e": {"Sc1": 1.42, "Sc2": 1.61, "Ga1": -0.59, "Ga2": -0.77, "Ga3": -0.19, "Ga4": -0.19}, "mean_basin_volumes_Å3": {"Sc": 11.9, "Ni": 16.4, "Ga": 18.6}}, "structure": {"cell": {"a": 4.005, "b": 24.995, "c": 3.972}, "sites": [["Sc", "2a", 0, 0, 0], ["Sc", "4j", 0, 0.318, 0.5], ["Ni", "4i", 0, 0.1313, 0], ["Ga", "2c", 0.5, 0, 0.5], ["Ga", "4i", 0, 0.2226, 0], ["Ga", "4i", 0, 0.416, 0], ["Ga", "4j", 0, 0.0838, 0.5]], "relaxed_in": "r²SCAN", "starting_structure": "a calculated one from the Alexandria database"}, "ground_state": {"method": "r²SCAN", "program": "our DFT code", "energy_above_hull_meV_per_atom": 52, "magnetic_order": "none"}, "notes_on_the_results": {"notes": ["The remaining notes are on the crystal's structure and ground state.", "The crystal's relaxation began in space group P2/m with 12 atoms in the primitive cell, and ended within 0.03 Å of the higher symmetry of space group Cmmm."]}, "run_times": {"this_property": ["Our DFT code, r²SCAN single point with Bader charges (12 atoms, 432 k-points): 22 s on 16 vCPUs (Intel Xeon)."]}}